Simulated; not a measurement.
{"formula": "Ni8AlGe2", "space_group": "C2/m", "property": "plasma frequency and Fermi velocity", "method": {"name": "r²SCAN", "program": "The DFT code and BoltzTraP2 26.3.1", "known_error": "In our tests on 28 metals, its plasma frequencies missed the measured ones by 13% in the median and were mostly too high, most of all in the magnets Fe and FeSn, at 1.7 and 2.6 times the measured."}, "notes": ["BoltzTraP2 interpolated the bands from 10550 irreducible k-points. The sums over the Fermi surface are at 300 K, without spin–orbit coupling. The plasma frequency is Drude's, unscreened. All electrons are taken to have one mean free path λ, which isn't calculated. Correlations that make electrons heavier are left out."], "values": {"plasma_frequency_eV": 4.09, "rms_fermi_velocity_1e5_m_per_s": 3.15, "resistivity_times_mean_free_path_1e-16_ohm_m2": 10.2, "lowest_plasma_frequency_eV": 3.82, "highest_plasma_frequency_eV": 4.33, "resistivity_times_mean_free_path_along_best_axis_1e-16_ohm_m2": 9.2, "resistivity_times_mean_free_path_along_worst_axis_1e-16_ohm_m2": 10.8}, "structure": {"cell": {"a": 12.778, "b": 3.618, "c": 5.692, "beta": 109.43}, "sites": [["Ni", "4i", 0.0914, 0, 0.4628], ["Ni", "4i", 0.1757, 0, 0.9213], ["Ni", "4i", 0.3504, 0, 0.7847], ["Ni", "4i", 0.4631, 0, 0.2684], ["Al", "2a", 0, 0, 0], ["Ge", "4i", 0.289, 0, 0.333]], "relaxed_in": "r²SCAN", "starting_structure": "a calculated one from the Alexandria database"}, "ground_state": {"method": "r²SCAN", "program": "dft", "energy_above_hull_meV_per_atom": 76, "magnetic_order": "none"}, "notes_on_the_results": {"notes": ["The plasma frequency is 4.33 eV at 18° from the normal to the ab plane, 4.10 at 18° from a and 3.82 along b, with a root mean square of 4.09. On their own k-mesh, these sums have 0.73 states per eV and atom at the Fermi level.", "The resistivity times λ is 9.20 × 10⁻¹⁶ Ω m² at 9° from c, 10.7 at 9° from the normal to the bc plane and 10.8 along b, with a harmonic mean of 10.2.", "The remaining notes are on the crystal's structure and ground state.", "Another structure of this formula, one from Alexandria in space group Immm, lies 28 meV per atom below the crystal."]}, "run_times": {"this_property": ["r²SCAN single point with band energies, 23 runs (11 atoms, 384 k-points): from 20 s (bands at 180 k-points) to 63 s (bands at 935 k-points) on 16 vCPUs, summing to 14 min.", "BoltzTraP2, band interpolation and Boltzmann transport, 3 runs (11 atoms, 8 bands): from 6 s (180 irreducible k-points) to 14 s (1,318 irreducible k-points) on 4 vCPUs (AMD EPYC), summing to 27 s.", "BoltzTraP2, band interpolation and Boltzmann transport, 2 runs (11 atoms, 8 bands): 35 s (3,740 irreducible k-points) and 4.5 min (10,550 irreducible k-points) on 32 vCPUs.", "Together these used 6.5 vCPU-hours."]}}